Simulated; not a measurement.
{"material": "amorphous SiO₂/largely crystalline HfO₂ with an oxide layer of 75% Sr and 25% V", "family": "dipole layers between amorphous silica and largely crystalline hafnia", "design": {"dopant": "V", "codopant": "Sr", "share": 75}, "added_cations_1e14_per_cm2": {"Sr": 5.44, "V": 1.81}, "method": "Learned potentials made this structure. NEP89 quenched the two films, and PET-MAD relaxed them, and then, with every mass set to 25 u, melted the middle of the stack at 5000 K, held it at 3200 K for 4.5 ps, cooled it to 1400 K in 9 ps and then to 100 K, and relaxed it. r²SCAN at 500 eV (PAW, Γ point, dipole correction) then relaxed it for up to 12 steps, towards 0.12 eV/Å. Atoms tagged 0 stayed where the potentials put them, and those tagged 2 moved as one body. The undoped stacks' and crystalline oxides' values were calculated beforehand in the DFT code, with the same PAW files. A threshold shift is the vacuum step of a blank, which is the same stack with a layer of HfO₂, less this stack's.", "check_against_measurements": "This method missed its check: for six elements, differences between mean shifts were 0.32 V off, where 0.25 was allowed and predicting no change gives 0.44. That supports a large change's direction, and not its size. The other quantities are unchecked. Measured with Sr alone, in other stacks: the most negative of five caps of unknown dose (Kirsch et al., Applied Physics Letters, 2008), whose shifts were 0.25 to 0.6 V in size (Sivasubramani et al., VLSI Symposium 2007). No measured shift was compared for V.", "limits": "There is no silicon channel, gate metal or fixed charge, and the layer was put at the interface by hand. The potentials have no explicit long-range electrostatics. PET-MAD's energies favour large dipoles more than r²SCAN's do, so it probably exaggerates differences between layers. The slab's free faces can set its gap. The melt's height is fixed by an assumed volume for each oxide, which the added thickness mostly repeats.", "note": "This is one small glass. Its step scatters from glass to glass by 0.6 to 1.2 V, depending on the layer, so only the mean of many is a prediction. A state's shares are as the DFT code divides it among the atoms, and another division would give other shares.", "zero_of_the_shifts": "The blank only adds HfO₂ to HfO₂, which should shift nothing, yet its vacuum step lies 0.26 ± 0.05 V from that of the stack with no layer, for an unknown cause. So the zero of these shifts is unsure by about that much, and those from the blank were mostly more negative than the measured ones.", "threshold_shift_of_all_cells_V": {"mean": -0.966, "standard_error": 0.083, "cells": 128, "mean_from_the_stack_with_no_layer": -0.702}, "r2SCAN": {"vacuum_step_hafnia_less_silica_eV": -0.505, "slab_gap_eV": 3.058, "highest_filled_state_shares": {"O": 0.93, "Si": 0.0, "Hf": 0.05, "Sr": 0.02, "V": 0.0}, "lowest_empty_state_shares": {"O": 0.28, "Si": 0.0, "Hf": 0.04, "Sr": 0.01, "V": 0.68}, "threshold_shift_V": -1.418, "largest_force_left_eV_per_angstrom": 0.078, "dopants": {"Sr": {"effective_coordination_number": 5.18, "oxygen_bond_angstrom": 2.526, "share_of_its_oxygens_on_Si": 0.38, "share_of_its_oxygens_on_Hf": 0.48}, "V": {"effective_coordination_number": 3.77, "oxygen_bond_angstrom": 1.708, "share_of_its_oxygens_on_Si": 0.0, "share_of_its_oxygens_on_Hf": 0.62}}, "Si_O_Si_bridges": 45, "oxygens_on_one_Si": 6, "O_O_bonds": 0}, "structure_from_the_learned_potentials": {"cell_angstrom": [10.5, 10.5, 29.0], "elements": "O O O O O Si O Si O O O O Si O Si O Si O Si O O O O Si O Si Si Si O Si O O O Si O Si Si O Si Si O O Si O O Si O Si O O O O O O O Si Si O O O O Si O O O O O O Si O O Si O O O O Hf O Hf Hf Hf Hf O O O O O O O Hf O O O O O O Hf O Hf Hf O O O O O O Hf O O O O Hf O Hf O O O Hf O Hf O O O O Hf O O O O O Hf Hf Hf O O Hf Hf O O Hf O Hf Hf Hf O Sr O Sr O O O Sr V O Sr Sr O O O V Sr O O", "tags": "1110100010101001100111111110100100011111110100100011001110100000010000101121112222212122212111212212111121221121212122222211221222121111121121121111111111111111111", "positions_angstrom": [[4.675, 1.733, 10.215], [2.517, 7.686, 9.739], [4.898, 6.705, 9.967], [7.817, 4.798, 7.821], [0.769, 4.516, 11.635], [1.522, 1.25, 6.07], [5.402, 3.393, 7.564], [4.64, 0.647, 6.201], [6.183, 9.95, 12.678], [2.52, 8.545, 5.25], [3.972, 4.209, 9.641], [1.077, 5.396, 6.551], [4.564, 0.374, 9.304], [9.558, 6.74, 7.782], [8.636, 4.002, 6.664], [9.648, 0.946, 9.283], [3.777, 4.894, 13.047], [3.071, 0.876, 5.956], [10.462, 2.067, 8.423], [3.116, 6.009, 11.896], [0.8, 8.64, 13.691], [7.448, 6.806, 9.293], [4.482, 3.661, 12.15], [9.937, 5.482, 11.587], [10.37, 1.914, 11.617], [10.257, 8.557, 12.496], [5.587, 9.024, 11.489], [1.106, 8.886, 5.967], [8.991, 4.88, 12.706], [4.436, 5.568, 5.569], [0.708, 10.421, 5.507], [0.632, 3.095, 9.452], [4.964, 9.688, 5.567], [10.241, 6.297, 6.362], [1.336, 2.779, 5.464], [7.792, 10.235, 12.826], [3.6, 7.129, 10.824], [8.202, 0.456, 11.383], [3.883, 3.041, 10.777], [9.748, 0.576, 10.874], [4.831, 5.801, 13.859], [9.408, 5.243, 10.034], [2.011, 4.146, 6.097], [10.494, 9.706, 11.298], [1.316, 8.785, 7.594], [4.153, 4.334, 8.049], [2.421, 2.512, 11.184], [5.995, 3.208, 6.04], [0.04, 7.7, 5.584], [4.352, 5.691, 7.19], [10.251, 7.074, 11.797], [8.712, 8.906, 13.038], [7.597, 3.036, 5.934], [9.241, 5.176, 5.695], [3.078, 10.198, 9.199], [0.917, 3.044, 11.025], [6.435, 6.478, 10.508], [9.753, 3.099, 7.406], [6.614, 7.774, 11.523], [5.626, 4.54, 5.175], [3.855, 8.33, 7.489], [4.02, 8.399, 5.859], [4.667, 7.1, 5.123], [5.421, 1.825, 5.435], [1.115, 1.322, 7.615], [5.534, 9.822, 10.076], [2.792, 3.655, 7.45], [5.012, 0.698, 7.785], [2.661, 8.774, 8.511], [3.067, 4.83, 5.055], [6.666, 5.144, 11.289], [8.626, 5.834, 8.75], [4.594, 0.004, 17.997], [5.684, 0.46, 20.321], [2.218, 2.095, 23.944], [2.029, 4.448, 18.12], [4.12, 9.611, 19.792], [5.696, 8.101, 16.752], [7.468, 8.492, 23.517], [2.216, 5.906, 22.422], [0.468, 8.493, 23.52], [0.468, 3.242, 23.519], [7.468, 7.019, 22.129], [5.933, 0.175, 15.549], [0.467, 9.744, 21.935], [0.007, 5.856, 18.118], [0.468, 1.771, 22.129], [5.719, 7.347, 23.943], [0.468, 4.494, 21.936], [5.546, 6.952, 18.478], [9.216, 9.786, 23.89], [4.08, 8.426, 11.789], [2.224, 5.778, 20.275], [9.21, 0.522, 20.273], [9.217, 2.095, 23.943], [1.92, 2.14, 16.601], [3.968, 8.492, 23.52], [7.467, 1.77, 22.129], [7.227, 1.94, 15.423], [5.717, 5.906, 22.421], [9.213, 5.256, 20.342], [2.092, 3.103, 20.277], [5.709, 5.828, 20.278], [4.264, 5.464, 18.058], [2.217, 7.346, 23.945], [5.964, 8.48, 19.749], [5.717, 0.657, 22.419], [9.218, 7.345, 23.944], [7.444, 6.009, 18.255], [9.126, 8.444, 19.75], [3.966, 4.492, 21.938], [0.326, 9.518, 19.769], [7.467, 9.743, 21.933], [2.219, 6.571, 18.081], [3.966, 9.742, 21.936], [3.499, 9.426, 15.652], [2.215, 9.787, 23.893], [2.217, 0.657, 22.42], [0.468, 7.02, 22.13], [9.218, 0.657, 22.418], [5.717, 2.096, 23.944], [5.717, 4.538, 23.895], [7.427, 0.33, 18.239], [7.773, 2.875, 18.943], [7.467, 3.242, 23.52], [3.968, 1.77, 22.13], [5.629, 3.352, 20.026], [3.967, 7.019, 22.133], [7.465, 4.493, 21.936], [2.214, 4.537, 23.896], [7.348, 4.594, 19.858], [9.218, 5.906, 22.42], [5.836, 1.838, 18.689], [6.873, 3.437, 14.306], [8.999, 2.115, 16.355], [1.876, 1.894, 18.513], [3.751, 4.198, 19.756], [9.217, 4.535, 23.893], [2.303, 0.153, 20.04], [9.117, 1.532, 18.252], [5.718, 9.788, 23.892], [0.593, 4.526, 19.786], [7.596, 9.625, 19.868], [3.968, 3.242, 23.52], [2.0, 6.906, 16.218], [0.458, 3.958, 15.91], [1.188, 8.245, 18.614], [2.976, 7.524, 14.13], [9.156, 7.97, 16.866], [0.022, 2.886, 18.748], [0.332, 0.313, 18.169], [7.45, 3.065, 12.04], [9.025, 6.409, 17.342], [8.922, 5.5, 15.941], [3.878, 3.672, 16.191], [7.224, 5.897, 13.942], [5.947, 2.548, 16.848], [3.717, 7.9, 18.83], [3.864, 2.473, 18.556], [4.948, 9.658, 16.44], [0.804, 9.163, 16.19], [8.046, 0.874, 13.891], [2.661, 4.407, 14.092]]}, "structure_after_r2SCAN": {"cell_angstrom": [10.5, 10.5, 29.0], "elements": "O O O O O Si O Si O O O O Si O Si O Si O Si O O O O Si O Si Si Si O Si O O O Si O Si Si O Si Si O O Si O O Si O Si O O O O O O O Si Si O O O O Si O O O O O O Si O O Si O O O O Hf O Hf Hf Hf Hf O O O O O O O Hf O O O O O O Hf O Hf Hf O O O O O O Hf O O O O Hf O Hf O O O Hf O Hf O O O O Hf O O O O O Hf Hf Hf O O Hf Hf O O Hf O Hf Hf Hf O Sr O Sr O O O Sr V O Sr Sr O O O V Sr O O", "tags": "1110100010101001100111111110100100011111110100100011001110100000010000101121112222212122212111212212111121221121212122222211221222121111121121121111111111111111111", "positions_angstrom": [[4.627, 1.802, 10.218], [2.494, 7.721, 9.736], [4.9, 6.792, 9.953], [7.817, 4.798, 7.821], [0.824, 4.638, 11.507], [1.522, 1.25, 6.07], [5.402, 3.393, 7.564], [4.64, 0.647, 6.201], [6.2, 10.019, 12.713], [2.52, 8.545, 5.25], [3.955, 4.254, 9.637], [1.077, 5.396, 6.551], [4.558, 0.433, 9.312], [9.558, 6.74, 7.782], [8.636, 4.002, 6.664], [9.569, 1.037, 9.3], [3.603, 5.078, 13.028], [3.071, 0.876, 5.956], [10.462, 2.067, 8.423], [3.072, 6.205, 11.886], [0.836, 8.834, 13.544], [7.448, 6.833, 9.243], [4.338, 3.843, 12.159], [9.994, 5.604, 11.567], [10.325, 2.06, 11.602], [10.254, 8.679, 12.411], [5.644, 9.147, 11.475], [1.106, 8.886, 5.967], [9.148, 5.016, 12.78], [4.436, 5.568, 5.569], [0.708, 10.421, 5.507], [0.65, 3.121, 9.411], [4.964, 9.688, 5.567], [10.241, 6.297, 6.362], [1.336, 2.779, 5.464], [7.796, 10.348, 12.937], [3.616, 7.257, 10.811], [8.192, 0.628, 11.502], [3.847, 3.116, 10.807], [9.697, 0.695, 10.893], [4.64, 5.894, 13.962], [9.338, 5.24, 10.074], [2.011, 4.146, 6.097], [10.46, 9.824, 11.208], [1.316, 8.785, 7.594], [4.153, 4.334, 8.049], [2.39, 2.534, 11.179], [5.995, 3.208, 6.04], [0.04, 7.7, 5.584], [4.352, 5.691, 7.19], [10.255, 7.203, 11.682], [8.725, 9.007, 12.987], [7.597, 3.036, 5.934], [9.241, 5.176, 5.695], [3.097, 10.202, 9.2], [0.923, 3.13, 10.983], [6.439, 6.586, 10.476], [9.753, 3.099, 7.406], [6.646, 7.881, 11.471], [5.626, 4.54, 5.175], [3.855, 8.33, 7.489], [4.02, 8.399, 5.859], [4.667, 7.1, 5.123], [5.421, 1.825, 5.435], [1.115, 1.322, 7.615], [5.605, 9.946, 10.068], [2.792, 3.655, 7.45], [5.012, 0.698, 7.785], [2.661, 8.774, 8.511], [3.067, 4.83, 5.055], [6.668, 5.28, 11.31], [8.626, 5.834, 8.75], [4.308, 0.745, 17.764], [5.433, 1.266, 20.093], [1.966, 2.915, 23.739], [1.809, 5.151, 18.024], [3.868, 10.394, 19.588], [5.29, 8.779, 16.482], [7.215, 9.312, 23.312], [1.964, 6.726, 22.217], [0.215, 9.314, 23.315], [0.215, 4.062, 23.314], [7.215, 7.839, 21.924], [5.52, 0.784, 15.248], [0.214, 10.564, 21.73], [-0.215, 6.643, 17.981], [0.216, 2.591, 21.924], [5.466, 8.167, 23.738], [0.216, 5.314, 21.732], [5.299, 7.715, 18.29], [8.963, 10.606, 23.685], [4.124, 8.566, 11.729], [1.964, 6.566, 20.093], [8.947, 1.323, 20.063], [8.964, 2.915, 23.738], [1.624, 2.882, 16.418], [3.716, 9.312, 23.315], [7.214, 2.59, 21.924], [7.017, 2.287, 15.296], [5.464, 6.726, 22.216], [8.953, 6.058, 20.139], [1.851, 3.854, 20.142], [5.514, 6.654, 20.08], [4.012, 6.226, 17.918], [1.964, 8.166, 23.74], [5.729, 9.289, 19.488], [5.464, 1.477, 22.214], [8.965, 8.165, 23.74], [7.195, 6.74, 17.985], [8.868, 9.266, 19.469], [3.713, 5.312, 21.733], [0.089, 10.295, 19.542], [7.214, 10.563, 21.728], [1.982, 7.297, 17.942], [3.713, 10.562, 21.731], [3.102, 10.114, 15.455], [1.962, 10.607, 23.688], [1.964, 1.477, 22.215], [0.215, 7.84, 21.925], [8.965, 1.478, 22.213], [5.465, 2.916, 23.739], [5.464, 5.358, 23.69], [7.172, 1.111, 17.986], [7.515, 3.671, 18.689], [7.215, 4.062, 23.315], [3.715, 2.59, 21.925], [5.39, 4.157, 19.803], [3.714, 7.839, 21.928], [7.212, 5.313, 21.731], [1.962, 5.357, 23.691], [7.105, 5.379, 19.65], [8.965, 6.726, 22.215], [5.602, 2.635, 18.466], [6.888, 3.579, 13.928], [8.789, 2.719, 16.134], [1.612, 2.684, 18.328], [3.479, 4.947, 19.596], [8.964, 5.356, 23.688], [2.054, 0.932, 19.831], [8.886, 2.305, 18.07], [5.465, 10.608, 23.687], [0.33, 5.283, 19.615], [7.346, 10.439, 19.658], [3.715, 4.062, 23.316], [1.866, 7.539, 16.06], [0.103, 4.305, 15.155], [0.961, 9.026, 18.383], [3.054, 7.985, 14.131], [8.933, 8.543, 16.504], [-0.245, 3.633, 18.638], [0.083, 1.07, 17.962], [7.654, 3.229, 11.805], [8.821, 7.027, 17.103], [8.768, 5.992, 15.771], [3.58, 4.401, 16.107], [7.095, 5.991, 13.816], [5.729, 3.211, 16.56], [3.47, 8.658, 18.675], [3.623, 3.223, 18.367], [4.554, 10.347, 16.235], [0.576, 9.768, 15.962], [8.034, 0.869, 14.108], [2.368, 4.621, 13.927]]}, "run_times": ["melt and quench of 2 cells with the learned potential PET-MAD, 64 runs (163 atoms): 2,560 to 5,248 s each on 4 vCPUs (AMD EPYC, Intel Xeon).", "r²SCAN relaxation, 128 runs (163 atoms): 107 to 1,574 s each on 16 vCPUs (AMD EPYC, Intel Xeon).", "HSE06 single point, 4 runs (163 atoms): 439 to 1,027 s each on 16 vCPUs (AMD EPYC, Intel Xeon)."]}